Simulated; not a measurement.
{"formula": "CaZn2F6", "space_group": "C2/m", "property": "orbital make-up of the electronic states", "method": {"name": "r²SCAN, with Löwdin's projections of the states", "program": "our DFT code", "known_error": "In our tests on 61 crystals, our DFT code and VASP agreed within 0.05 eV on a centre and 1 point on a share nine times in ten, but another choice of orbitals often changes a share by 10 to 60% of itself, and typically moves a centre by 0.1 eV, or by 0.3 for an early metal's d and 0.7 for a metal's p."}, "notes": ["Our DFT code projects the states on free atoms' orbitals, made orthogonal by Löwdin's method, and our own script averages over energy, so counts and shares are approximate.", "A shell's centre is the mean energy of the middle 80% of its filled states, over all its element's atoms, and its marks are the means around their 10% and 90% points. Its count includes its share of the bonds, so a formally empty shell has one too.", "What a shell has below the lowest energy that is counted, as in the 2s bands of N, O and F, is left out, so its count can be short.", "In our tests against measurement (in arXiv:1505.05245 and arXiv:2007.11150), r²SCAN put the d states of Zn and Cd 1.6 to 3.2 eV too high.", "Energies are from the valence-band top, and states are counted down to −12 eV, or −17 for Zn 3d. A shell may have gaps between its marks, so its centre is a mean and needn't be a level. Weight in a distant band can pull a mark far out, and the centre too.", "The shares of the highest filled and the lowest empty state are means over any states that are degenerate with them. Those within 0.3 eV can differ, since a flatter band nearby can outweigh that state.", "The empty d shell of Ca is projected on for the shares, and not for the counts.", "The d shell of Ca is wide enough to take in part of the neighbours' states, so its weight in the filled states can be too high.", "The remaining notes are on the crystal's structure and ground state.", "The gap of a halide in r²SCAN is typically 25 to 35% too narrow, by our tests."], "caution": "Some of these results are doubtful; see the notes after them.", "structure": {"cell": {"a": 10.235, "b": 3.87, "c": 7.086, "beta": 119.73}, "sites": [["Ca", "2a", 0, 0, 0], ["Zn", "4i", 0.1737, 0, 0.6054], ["F", "4i", 0.0161, 0, 0.693], ["F", "4i", 0.2829, 0, 0.4074], ["F", "4i", 0.3526, 0, 0.8966]], "relaxed_in": "r²SCAN", "starting_structure": "a calculated one from the Alexandria database"}, "values": {"filled_shells": {"Zn 3d": {"electrons_per_atom": 10.0, "centre_eV": -2.86, "lower_mark_eV": -4.5, "upper_mark_eV": -0.8}, "F 2p": {"electrons_per_atom": 5.8, "centre_eV": -2.55, "lower_mark_eV": -4.7, "upper_mark_eV": -0.9}}, "shares_within_0.3_eV_of_the_valence_band_top_percent": {"F 2p": 59, "Zn 3d": 39, "the rest": 1}, "shares_within_0.3_eV_of_the_conduction_band_bottom_percent": {"F 2p": 5, "the rest": 94}, "shares_of_the_highest_filled_state_percent": {"F 2p": 61, "Zn 3d": 38, "Ca 3d": 1, "the rest": 1}, "shares_of_the_lowest_empty_state_percent": {"F 2p": 4, "the rest": 96}}, "ground_state": {"method": "r²SCAN", "program": "our DFT code", "energy_above_hull_meV_per_atom": 37, "magnetic_order": "none"}, "notes_on_the_results": {"notes": ["The rest of the states lies in shells that aren't named, such as most elements' outer s, or in no orbital, as between the atoms. At the conduction-band bottom it is so large that the named shells are a poor description. Most metals' empty p shells aren't projected on, so their neighbours' counts and shares take in part of that weight.", "The remaining notes are on the crystal's structure and ground state.", "Another structure of this formula, one from Alexandria in space group P-31m, lies 20 meV per atom below the crystal."]}, "run_times": {"this_property": ["Our DFT code, r²SCAN single point with density of states, 2 runs (9 atoms, 8×8×8 k-mesh, 16×16×16 k-mesh for the density of states): 28 to 30 s each on 16 vCPUs (AMD EPYC).", "Of these, the runs added for the analysis of the shells (methods run: r²SCAN) used 7.5 vCPU-minutes.", "Of these, the runs added for the analysis of the band edges (methods run: r²SCAN) used 8.0 vCPU-minutes.", "A calculation may also rest on runs that weren't added for it."]}}